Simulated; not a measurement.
{"formula": "ZrZn2Ge2", "space_group": "Cmcm", "property": "phonon-limited electrical resistivity", "method": {"name": "Harmonic phonons and their coupling to the electrons by linear response in r²SCAN, without spin–orbit coupling, and then the Boltzmann equation, whose result our own script scales to the converged plasma energy", "program": "dft", "known_error": "In our tests it gave 0.35 to 1.6 times the measured resistivities of 37 compounds, and typically 0.85 times."}, "notes": ["The mesh of phonons stands for a supercell 11 Å wide. The electrons' smearing of 0.4 eV, with which the phonons were calculated, can hide a weak charge-density wave. For the sums over the Fermi surface, the phonons and their coupling were interpolated onto a much denser mesh.", "The resistivity that is given without an axis is the inverse of the conductivity's mean over directions, the mean free path is a mean too, and the plasma energy a root mean square.", "In our tests on 20 superconductors, λ in r²SCAN was typically 1.5 times the value inferred from experiment."], "caution": "Some of these results are doubtful; see the notes after them.", "structure": {"cell": {"a": 3.806, "b": 22.854, "c": 3.809}, "sites": [["Zr", "4c", 0, 0.1548, 0.25], ["Zn", "4c", 0, 0.5426, 0.25], ["Zn", "4c", 0, 0.9585, 0.25], ["Ge", "4c", 0, 0.3782, 0.25], ["Ge", "4c", 0, 0.7499, 0.25]], "relaxed_in": "r²SCAN", "starting_structure": "a calculated one from the Alexandria database"}, "values": {"resistivity_300K_microohm_cm": 35, "resistivity_by_axis_300K_microohm_cm": {"a": 28, "b": 65, "c": 28}, "resistivity_rise_300K_percent_per_K": 0.36, "resistivity_77K_microohm_cm": 5.3, "resistivity_of_8nm_wire_along_best_of_three_axes_300K_microohm_cm": 46, "current_weighted_mean_free_path_300K_nm": 6.8, "drude_lifetime_300K_fs": 10, "electronic_thermal_conductivity_by_wiedemann_franz_300K_W_per_m_K": 21, "plasma_energy_eV": 3.7, "plasma_energy_by_axis_eV": {"a": 4.1, "b": 2.8, "c": 4.1}, "root_mean_square_fermi_speed_1e6_m_per_s": 0.54, "states_of_both_spins_at_fermi_level_per_eV_per_atom": 0.3, "electron_phonon_coupling_lambda": 0.42, "transport_electron_phonon_coupling": 0.42, "phonon_energy_below_which_half_of_the_transport_coupling_lies_meV": 18, "phonon_energy_below_which_half_of_the_resistivity_at_77K_lies_meV": 14}, "ground_state": {"method": "r²SCAN", "program": "dft", "energy_above_hull_meV_per_atom": 28, "magnetic_order": "none"}, "notes_on_the_results": {"notes": ["In μΩ cm, the resistivity is 1207 times the transport coupling, λ_tr, over the square of the plasma energy in eV, times 0.96 for how fully 300 K excites the phonons, and times 0.98 for the rest: the current favours the states that scatter least, and the bands change within kT of the Fermi level. The rise with temperature and the value at 77 K are by Ziman's formula, which at 77 K lay 10 to 80% above the full Boltzmann equation in our tests.", "The wire is a square one along a, the best of three directions at right angles, whose walls scatter every electron diffusely. Wires in other directions may differ: in our two tests on cubic metals, they gave up to 7% more in NiAl, and about twice as much in ReO₃.", "The mean free path isn't scaled to the converged plasma energy, and its convergence with the mesh for the Fermi surface wasn't checked. With an eighth of the points on the mesh for the Fermi surface, the resistivity comes out within 1%, and the wire's differs by under 1%. The full mesh's density of states is within 3% of the converged one. The phonons' own mesh wasn't refined. The phonons were calculated directly at none of the wavevectors that would double the primitive cell, so an instability there could be missed."]}, "run_times": {"this_property": ["r²SCAN single point, 2 runs (10 atoms): 10 s (60 k-points) and 55 s (640 k-points) on 4 vCPUs (Intel Xeon).", "r²SCAN relaxation (10 atoms, 240 k-points, 3 steps): 11 s on 16 vCPUs (Intel Xeon).", "r²SCAN DFPT electron–phonon coupling with its ground state, Boltzmann resistivity and Eliashberg equations (10 atoms, 243 k-points, 9-point q-mesh, 4,608-point fine k- and q-mesh): 78 min on 60 vCPUs (Intel Xeon).", "Together these used 79 vCPU-hours."]}}